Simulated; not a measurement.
{"material": "amorphous Ni₅₉Ti₂₅Nb₉Zr₇", "nominal_atomic_percent": {"Nb": 9.0, "Ni": 59.0, "Ti": 25.0, "Zr": 7.0}, "how_its_cells_were_made": "The learned potential PET-MAD-S 1.6 cooled 6 melts of about 100 atoms (starting temperature 1800 to 2200 K) at 14 to 17 K/ps, with its pressure corrected to DFT's, to 45% of their starting temperature, and then to 300 K in a few ps. VASP, in r²SCAN at one k-point, without spin, then relaxed each glass's atoms and volume at 0 K. So fast a quench leaves more disorder than a real glass has, and the composition may really crystallise or unmix.", "cell": "Number 6 of 6. One cell's values scatter about the glass's.", "atoms_in_the_cell": {"Nb": 10, "Ni": 60, "Ti": 25, "Zr": 7}, "structure": {"method": "A learned potential's quench, relaxed in r²SCAN by VASP.", "cubic_cell_side_angstrom": 11.119, "positions_angstrom": {"Nb": [[2.96, 5.98, 10.55], [1.37, 7.05, 1.95], [6.73, 6.88, 2.55], [0.78, 3.08, 10.89], [4.14, 3.0, 2.79], [5.75, 6.51, 10.58], [6.24, 2.11, 7.28], [7.61, 4.49, 0.08], [5.87, 0.8, 4.29], [2.24, 3.25, 4.92]], "Ni": [[7.82, 5.63, 9.03], [6.53, 8.8, 0.24], [8.39, 9.66, 7.83], [3.92, 10.09, 4.58], [2.56, 4.28, 1.2], [1.86, 2.05, 2.07], [2.87, 10.16, 0.53], [8.49, 7.83, 4.2], [10.41, 2.26, 8.69], [5.58, 4.98, 3.74], [0.99, 0.56, 11.01], [9.64, 3.7, 1.21], [7.67, 10.15, 3.91], [3.44, 3.1, 7.41], [6.93, 8.01, 8.96], [6.57, 6.46, 5.29], [1.01, 5.38, 9.09], [5.8, 1.6, 1.59], [0.35, 5.51, 0.38], [4.32, 1.47, 8.87], [5.89, 6.31, 7.66], [8.14, 7.05, 0.15], [1.75, 1.54, 8.85], [4.58, 5.67, 1.73], [0.54, 6.07, 4.18], [7.94, 3.22, 8.92], [10.03, 10.61, 0.59], [9.99, 10.73, 3.23], [5.02, 11.0, 11.01], [4.58, 7.6, 3.72], [2.2, 5.4, 6.11], [4.85, 0.02, 6.66], [4.45, 2.29, 5.38], [2.54, 0.95, 4.12], [7.51, 11.03, 0.13], [11.09, 4.01, 5.43], [8.4, 1.25, 4.43], [4.06, 6.92, 5.98], [3.78, 0.37, 2.31], [10.86, 8.41, 3.26], [1.91, 7.46, 8.06], [1.05, 10.24, 4.79], [7.28, 0.13, 6.32], [8.24, 0.84, 8.64], [7.35, 4.54, 6.91], [9.71, 4.76, 7.64], [0.3, 0.96, 6.78], [10.56, 7.97, 5.52], [10.38, 8.39, 8.12], [3.48, 5.51, 8.09], [10.43, 7.98, 0.76], [5.03, 3.83, 0.32], [10.66, 1.58, 1.77], [4.38, 8.79, 10.31], [3.27, 9.31, 6.72], [9.44, 3.22, 3.54], [2.97, 3.6, 9.7], [2.69, 9.12, 2.88], [6.85, 3.19, 4.9], [9.89, 4.24, 9.98]], "Ti": [[10.77, 11.02, 9.01], [9.56, 6.13, 2.02], [0.12, 6.3, 6.89], [9.25, 1.72, 10.75], [0.55, 4.04, 2.67], [2.0, 7.95, 4.97], [1.01, 10.58, 2.09], [4.27, 7.86, 8.27], [8.8, 9.24, 10.12], [10.02, 6.59, 9.74], [3.08, 5.59, 3.71], [1.04, 3.54, 7.65], [8.25, 1.01, 2.12], [7.12, 3.65, 2.56], [1.01, 9.56, 7.2], [2.96, 10.57, 9.14], [4.91, 4.6, 6.07], [6.34, 1.93, 10.35], [3.92, 7.91, 1.29], [8.63, 9.05, 1.92], [5.41, 4.21, 8.98], [2.68, 0.82, 6.5], [3.38, 1.7, 0.13], [0.05, 1.46, 4.24], [8.37, 7.24, 7.09]], "Zr": [[6.1, 8.9, 5.69], [1.18, 8.66, 10.36], [5.69, 9.9, 2.28], [9.17, 2.5, 6.45], [8.86, 5.33, 4.83], [6.13, 10.42, 8.77], [9.59, 10.3, 5.78]]}}, "density": {"method": "The volume that VASP's r²SCAN gave after the learned potential's quench.", "known_error": "Against 31 measured amorphous metals it was 3% high on average, and its root-mean-square error in a change was 9%.", "g_per_cm3": 7.59}, "resistivity": {"method": "Calculated by the Kubo–Greenwood formula, in r²SCAN without spin, by our plane-wave PAW DFT code, at 500 eV on a shifted 3×3×3 mesh. The formula's delta function is broadened to a half-width of 0.1 eV at 1/e of its height. The conductivity is averaged over the axes. The structure is VASP's relaxed one, with no thermal motion, so the temperature enters only by the Fermi function. Spin–orbit coupling, localisation beyond the cell, and a real sample's impurities, voids and surfaces are left out.", "known_error": "It narrowly missed our bar on 93 measured amorphous metals with under 40% of Mn, Fe and Co. It was about 10% low on average, and the root-mean-square error of the logarithm was 26% (32% among films), against 53% for one constant. By a split made afterwards, the 71 that are based on transition metals give 21% against 28%, with 83% of clearly different pairs in the right order, where our bar is 85%. All ten that measure over 300 µΩ cm came out at 0.4 to 0.7 of that. Only one of the 93 held nitrogen, and none was a boride or phosphide of an early transition metal.", "at_300_k_microohm_cm": 167.0, "at_other_broadenings_microohm_cm": {"0.05 eV": 178.0, "0.2 eV": 164.0, "0.4 eV": 162.0}, "notes_on_the_results": {"cautions": ["Among the checked alloys that were calculated at 100 to 200 µΩ cm, one constant did as well as this method (22%), so a small difference from another such alloy may not be real."]}}, "density_of_states": {"method": "Our sums over the same levels, in r²SCAN without spin, by our plane-wave PAW DFT code, each broadened by exp(−x²/s²) with s = 0.15 eV, and counting both spins.", "known_error": "It wasn't checked against measurements. A measured Sommerfeld coefficient is larger than the bare one, by the electrons' coupling to vibrations and spins.", "at_the_fermi_level_per_ev_and_atom": 0.84}, "run_times": ["r²SCAN ground state and Kubo–Greenwood sums in our DFT code (102 atoms): 279 s on 16 vCPUs (AMD EPYC)."]}